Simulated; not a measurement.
{"formula": "Sr2YCu2FeO7", "space_group": "Ima2", "property": "altermagnetism and spin splitting", "method": {"name": "r²SCAN+U (U = 3 eV on Cu and 2.5 eV on Fe)", "program": "dft", "known_error": "Its classing of a given order agreed with a second analysis for all 137 antiferromagnets in our tests, and r²SCAN overstated the largest splitting by 40% in the one metal that we set against photoemission (Yang et al., arXiv:2405.12575)."}, "notes": ["In the calculated order, spins are opposed in all of the Cu–Cu pairs at 3.33 Å and in all of the Fe–Fe pairs at 3.36 Å. The real crystal's pattern can be another.", "The remaining notes are on the crystal's structure and ground state.", "In our tests on ten oxides and oxychlorides of divalent Cu, the gap in r²SCAN with a U missed measured ones by 0.4 eV on average, and was from 1.0 too narrow to 0.4 too wide.", "r²SCAN+U can choose the wrong magnetic order, or give one to a crystal that really has none.", "Where Cu is beyond divalent, the gap and the moments can be false: r²SCAN with a U gave both to LaCuO₃, whose films are paramagnetic metals (Wang et al., arXiv:2504.07369, 2025)."], "caution": "The crystal's structure or ground state is in some doubt; see the notes after the results.", "structure": {"cell": {"a": 22.949, "b": 5.467, "c": 5.391}, "sites": [["Sr", "8c", 0.1498, 0.0138, 0], ["Y", "4a", 0, 0, 0.0033], ["Cu", "8c", 0.0726, 0.5003, 0.0039], ["Fe", "4b", 0.25, 0.5671, 0.956], ["O", "4b", 0.25, 0.6151, 0.6044], ["O", "8c", 0.0613, 0.2454, 0.2497], ["O", "8c", 0.0644, 0.7461, 0.258], ["O", "8c", 0.1744, 0.0407, 0.5223]], "relaxed_in": "r²SCAN+U (U = 3 eV on Cu and 2.5 eV on Fe)", "starting_structure": "a calculated one from the Materials Project"}, "values": {"is_altermagnet": true, "largest_spin_moment_within_a_sphere_μB": 3.69, "wave_type": "d", "mean_splitting_in_the_top_1_eV_of_filled_states_eV": 0.014, "mean_splitting_in_the_bottom_1_eV_of_empty_states_eV": 0.002, "largest_splitting_in_those_filled_states_eV": 0.076, "is_clearly_below_other_sorts_of_order": true, "best_other_order_less_best_altermagnet_meV_per_magnetic_atom": 2.8}, "ground_state": {"method": "r²SCAN+U", "program": "dft", "energy_above_hull_meV_per_atom": 7, "magnetic_order": "antiferromagnetic"}, "notes_on_the_results": {"notes": ["It is an altermagnet, of d-wave type. No translation or inversion takes one spin's atoms to the other's, but a twofold rotation does. So the two spins' bands are split, with a sign that changes across two surfaces through Γ. Of the orders that were searched, the best that isn't an altermagnet lies 2.8 meV per Cu or Fe atom higher. That compares the best order of each sort on the structure and k-points of the search's rougher runs, and so leaves out what each gains by relaxing. An order that alternates from cell to cell is no altermagnet. For each of the 4 distinct ways to double the cell, the one that is most like this order was also run, with no atom moved from this order's own relaxed structure. The lowest of those, which alternates across the (100) planes, lies 3.2 meV per Cu or Fe atom higher. The energy that is given for the best other order counts the lowest of the doubled cells too.", "The splittings leave out spin–orbit coupling, and are between each band and the same band of the other spin at its k-point. A mean splitting is over a mesh of 251 k-points that is skewed to keep off the planes where symmetry allows no splitting. The largest splitting found in the top 1 eV of the filled states is 0.076 eV, between −0.73 and −0.65 eV from the valence top, at a point near k = (0.88, 0.34, 0.35). Bands are paired in order of energy, which understates a splitting where they cross. Here k is in the reciprocal axes of the conventional cell.", "The remaining notes are on the crystal's structure and ground state.", "Learned potentials relaxed some other structures of this formula and put them higher, and DFT didn't calculate them, so one may still be lower.", "In rougher runs, whose k-points may differ, another magnetic order lies only 2.8 meV per Cu or Fe atom above the one that is given, and has a gap in r²SCAN+U that is about 0.3 eV narrower."]}, "run_times": {"this_property": ["r²SCAN+U single point with band energies (26 atoms, 147 k-points, bands at 125 k-points, spin-polarised): 2.1 min on 16 vCPUs (AMD EPYC).", "r²SCAN+U single point, 5 runs (spin-polarised): from 34 s (26 atoms, 72 k-points) to 1.7 min (52 atoms, 36 k-points) on 16 vCPUs (AMD EPYC), summing to 5.5 min.", "Together these used 2.0 vCPU-hours."]}}